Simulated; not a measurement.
{"formula": "SrPd2Sn", "space_group": "R-3m", "property": "Bader charges", "method": {"name": "r²SCAN, with Bader's analysis of the density", "program": "our DFT code", "known_error": "In our tests on over 100 crystals, our DFT code's and VASP's mean charges of an element differed by 0.01 e in the median, and by about 0.3 e at most, in perchlorates, where our DFT code's match a calculation with all the electrons."}, "notes": ["A Bader charge is not an oxidation state: in a salt it's usually smaller, and in an alloy it also counts how the atoms share the space.", "Our own script averages the atoms' charges, and gives any maximum of the density on a bond between two like atoms of a non-metal or metalloid to those atoms.", "Electrons between the atoms, as in an electride, count as an atom's unless the density has a maximum there.", "The values leave out spin–orbit coupling."], "caution": "The crystal's structure or ground state is in some doubt; see the notes after the results.", "structure": {"cell": {"a": 4.605, "c": 15.717}, "sites": [["Sr", "3a", 0, 0, 0], ["Pd", "6c", 0, 0, 0.1972], ["Sn", "3b", 0, 0, 0.5]], "relaxed_in": "r²SCAN", "starting_structure": "a calculated one from the Alexandria database"}, "values": {"mean_charges_e": {"Sr": 1.43, "Pd": -0.78, "Sn": 0.13}, "mean_basin_volumes_Å3": {"Sr": 20.4, "Pd": 24.8, "Sn": 26.1}}, "ground_state": {"method": "r²SCAN", "program": "our DFT code", "energy_above_hull_meV_per_atom": 11, "magnetic_order": "none"}, "notes_on_the_results": {"notes": ["The remaining notes are on the crystal's structure and ground state.", "The crystal lies 11 meV per atom above another structure of this formula, one from Alexandria in space group Pnma."]}, "run_times": {"this_property": ["Our DFT code, r²SCAN single point with Bader charges (4 atoms, 2,560 k-points): 24 s on 4 vCPUs (AMD EPYC)."]}}